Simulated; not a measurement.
{"material": "Pnma Co₂Si(101) on I-42d CdGeAs₂(110)", "family": "metals on semiconductors and insulators", "design": {"substrate": "CdGeAs2", "film": "Co2Si", "fit": 1}, "method": "One abrupt interface between two stoichiometric slabs in vacuum, at 0 K, with the film strained to the substrate. Indices are on the axes of each space group's standard setting. Each crystal was relaxed beforehand in r²SCAN+rVV10 in VASP. The learned potential PET-MAD ranked its faces and endings, and with D3 chose the arrangement, and but for magnetic metals and some other magnets set the film's thinning and inner displacements and each slab's far face, which DFT holds as they are. r²SCAN+rVV10 in our DFT code (PAW, 480 eV, dipole correction) relaxed up to 6 Å on each side of the interface, and the same atoms of each slab alone, for up to three pairs of endings. The values are those of the pair with the highest work of separation less the cost of its two cuts, which is the potential's less what the bare slabs gain in DFT. Band edges are those of the unstrained bulk crystals in HSE06, plus any spin–orbit shift from r²SCAN in VASP, lined up by the atoms' potentials in each slab's middle, and followed to the interface along any field there.", "check_against_measurements": {"summary": "The barriers were compared with published measurements on 249 pairs, whatever face was measured and with a pair's two barriers related by its measured gap, and were 0.45 eV off for electrons and 0.53 for holes (root mean square), with the largest misses on wide gaps. Their differences between two substrates under one metal beat predicting none, though for electrons only narrowly without the gaps of over 5 eV, but those between two metals on one substrate didn't: they were 0.44 eV off against 0.38, though 70% of those measured at 0.2 eV or more had the right sign. The works were compared with those of 62 pairs, mostly from liquid drops on ceramics or glass and then raised by 28% (the median by which the solid metals' calculated surface energies exceed their liquids' measured surface tensions), and were 0.76 J/m² too high on average, most of all on nitrides, SiC and diamond, and their differences were worse than predicting none (1.04 against 0.54 J/m²). The dipole is unchecked. Where two metals' barriers were calculated to differ by 0.65 eV or more, the measured difference was typically a third of that, so a ranking of metals is the calculation's, and may not hold in real contacts. The 25 electron barriers that were calculated at 0.6 eV or less, with 1.5 eV or more for holes, were 0.5 eV too low on average. About a fifth of the library was added after this comparison: most of its magnets, ordered alloys and semimetals, every crystal of over 24 atoms, and those with Pr, Nd or a noble gas. Eleven electron barriers with those metals, seven of them Cr's, were then 0.77 eV off, or 0.43 without Cr on BN, which was 2.2 eV too low. Three more were stopped unfinished.", "properties": {"electron barrier": {"bar": "missed, with an error in a change of substrate of 0.63 eV, against a bar of 0.40 and 1.31 for predicting no change", "least_change_taken_as_resolved": "0.65 eV"}, "hole barrier": {"bar": "missed, with an error in a change of substrate of 0.80 eV, against a bar of 0.40 and 1.71 for predicting no change", "least_change_taken_as_resolved": "0.8 eV"}}, "failed": {"a barrier's change between two metals on one substrate": "an error of 0.44 eV, against a bar of 0.40 and 0.38 for predicting no change", "work of separation": "an error in a change of 1.04 J/m², against a bar of 0.45 and 0.54 for predicting no change"}}, "known_limit": "Against measurements of liquid metals on crystals with a gap, this method's works of separation did worse than predicting no change. They are those of ideal, clean faces, and can be many times the measured ones, above all on diamond, SiC and nitrides. Our DFT code often warns that a k-mesh, which is shifted off Γ, lacks the crystal's symmetry. For 107 bulk crystals with that warning, the HSE06 gaps were within 0.1 eV of VASP's. Its effect on the slabs is untested.", "warnings": ["Co₂Si is taken to have no magnetic order, and so has no spin here, whether or not r²SCAN would give it a moment.", "Nothing tests how far the two crystals would react in time, or whether this interface could be grown. Other faces, endings or oxygen contents can give very different values."], "caution": "Some of these results are doubtful; see the notes after them.", "substrate": {"formula": "CdGeAs2", "space_group": "I-42d", "lattice_lengths_A": [5.96, 5.96, 11.266], "face": "(110)", "cells_in_the_ending": 1, "outer_planes_before_relaxing": "CdGeAs₂, CdGeAs₂ at 2.2 Å", "on_the_relaxed_bare_face": "each element's outermost atom lies at a depth of 0.0 Å for As, 0.9 Å for Cd and 1.0 Å for Ge", "hse06_gap_eV": 0.45, "r2scan_rvv10_gap_without_spin_orbit_coupling_eV": 0.15, "spin_orbit_coupling_included": true, "bare_ionisation_energy_eV": 5.09, "bare_electron_affinity_eV": 4.63}, "film": {"formula": "Co2Si", "space_group": "Pnma", "lattice_lengths_A": [4.798, 3.659, 6.982], "face": "(101)", "cells_in_the_ending": 1, "outer_planes_before_relaxing": "Co, Co₂Si at 0.5 Å, Co at 0.9 Å, Si at 1.2 Å", "on_the_relaxed_bare_face": "each element's outermost atom lies at a depth of 0.0 Å for Co and 0.1 Å for Si", "note": "The lattice lengths are the unstrained crystal's, and the bare levels the strained film's.", "bare_work_function_eV": 4.99}, "fit": "3 cells of Co₂Si(101) on 2 of CdGeAs₂(110), with [10-1] along [1-10], in 95.0 Å² and 196 atoms; the film is strained by +2.6% and −0.5% in the plane and −0.7% along its normal", "values": {"electron_barrier_eV": 0.13, "hole_barrier_eV": 0.32, "work_of_separation_J_per_m2": 2.48, "shortest_distance_across_A": 2.22, "interface_dipole_eV": 0.23}, "standard_errors": {"electron_barrier_eV": 0.2, "hole_barrier_eV": 0.2, "interface_dipole_eV": 0.2}, "definitions": {"electron_barrier_eV": "The substrate's conduction edge less the Fermi level.", "hole_barrier_eV": "The Fermi level less the substrate's valence edge.", "work_of_separation_J_per_m2": "The energy to part the interface into two relaxed slabs, with the film still strained.", "shortest_distance_across_A": "The shortest distance between an atom of the substrate and one of the film.", "interface_dipole_eV": "How far joining raises the film's levels against the substrate's, from where a common vacuum level puts them.", "standard_errors": "Rough allowances for tied endings, a field in a slab, charge in r²SCAN's bands or a semimetal's gap on the k-mesh. They aren't statistical, and leave out the method's own error."}, "search": ["the learned potential PET-MAD, with D3's dispersion, relaxed 48 placings of 3 pairs of endings, and has a work of separation of 2.58 J/m² for this one", "CdGeAs₂ ends, before relaxing and in one cell of its face, in CdGeAs₂, CdGeAs₂ at 2.2 Å", "Co₂Si ends, before relaxing and in one cell of its face, in Co, Co₂Si at 0.5 Å, Co at 0.9 Å, Si at 1.2 Å"], "other_endings": ["in the same DFT with Co₂Si ending in Si, Co at 0.3 Å, Co₂Si at 0.7 Å, Co at 1.2 Å, which ranks 0.08 J/m² behind: electron barrier −0.14 eV, hole barrier 0.60 eV, dipole +0.42 eV and work of separation 2.36 J/m², with a bare work function of 4.91 eV for Co₂Si and Co–As nearest across (its joined cell's furthest atom, of Cd, moved 1.05 Å; less sure, for charge in r²SCAN's own bands and a negative barrier)", "in the same DFT with Co₂Si ending in Co₂Si, Co at 0.5 Å, Si at 0.8 Å, Si at 1.6 Å, which ranks 0.53 J/m² behind: electron barrier −0.10 eV, hole barrier 0.55 eV, dipole +0.21 eV and work of separation 2.15 J/m², with a bare work function of 4.74 eV for Co₂Si and Co–As nearest across (its joined cell's furthest atom, of Cd, moved 1.09 Å; less sure, for charge in r²SCAN's own bands and a negative barrier)"], "bonding": "shortest distance across 2.22 Å (Co–Ge, the film's atom first); contacts within 1.17 times their covalent radii and 0.7 Å of both atoms' shortest: Co–Ge 5.3 per nm² at 2.22–2.45 Å, Co–As 11.6 per nm² at 2.26–2.49 Å, Si–As 3.2 per nm² at 2.40–2.65 Å, Co–Cd 5.3 per nm² at 2.53–2.88 Å", "structure": {"cell_A": [[5.049, 6.749, 0.0], [-9.02, 6.749, 0.0], [0.0, 0.0, 48.0]], "symbols": "As Cd Ge As As Cd Ge As As Cd Ge As As Cd Ge As As Cd Ge As As Cd Ge As As Cd Ge As As Cd Ge As As Cd Ge As As Cd Ge As As Cd Ge As As Cd Ge As As Cd Ge As As Cd Ge As As Cd Ge As As Cd Ge As As Cd Ge As As Cd Ge As As Cd Ge As As Cd Ge As As Cd Ge As As Cd Ge As Co Si Co Co Co Si Si Co Co Co Si Co Co Si Co Co Co Si Si Co Co Co Si Co Co Si Co Co Co Si Si Co Co Co Si Co Co Si Co Co Co Si Si Co Co Co Si Co Co Si Co Co Co Si Si Co Co Co Si Co Co Si Co Co Co Si Si Co Co Co Si Co Co Si Co Co Co Si Si Co Co Co Si Co Co Si Co Co Co Si Si Co Co Co Si Co Co Si Co Co Co Si Si Co Co Co Si Co", "substrate_atoms": 88, "positions_from_the_learned_potential_A": [[2.6, 6.12, 7.18], [2.2, 3.68, 8.06], [-2.47, 6.91, 8.11], [-0.2, 2.53, 7.6], [-0.9, 5.86, 9.61], [-5.42, 6.72, 9.63], [-3.01, 10.17, 9.72], [-5.31, 9.35, 9.9], [0.17, 2.64, 11.73], [-1.98, 6.76, 11.86], [2.5, 3.36, 11.86], [2.59, 5.81, 11.95], [-5.44, 9.18, 13.84], [-2.98, 10.12, 13.96], [-5.5, 6.75, 13.96], [-0.79, 6.0, 14.08], [2.73, 6.0, 15.94], [2.52, 3.37, 16.06], [-1.99, 6.75, 16.06], [0.06, 2.43, 16.18], [-0.93, 5.81, 18.05], [-5.5, 6.75, 18.17], [-2.98, 10.12, 18.17], [-5.3, 9.38, 18.29], [0.21, 2.63, 20.16], [-1.99, 6.75, 20.28], [2.52, 3.37, 20.28], [2.59, 5.81, 20.4], [-5.44, 9.18, 22.26], [-2.98, 10.12, 22.38], [-5.5, 6.75, 22.38], [-0.79, 6.0, 22.51], [2.75, 6.01, 24.36], [-6.37, 10.13, 24.53], [-2.03, 6.86, 24.41], [0.2, 2.46, 24.55], [-1.06, 5.85, 26.38], [-5.57, 6.82, 26.63], [-2.79, 10.06, 26.96], [-5.18, 9.41, 26.74], [-0.14, 3.37, 28.86], [-8.76, 7.0, 28.58], [-6.0, 9.92, 28.92], [1.72, 5.88, 29.04], [-4.44, 6.12, 7.18], [-4.83, 3.68, 8.06], [4.57, 6.91, 8.11], [-2.18, 9.28, 7.6], [-2.89, 12.61, 9.61], [1.62, 6.72, 9.63], [-1.03, 3.42, 9.72], [-3.33, 2.6, 9.9], [-1.82, 9.39, 11.73], [0.01, 0.01, 11.86], [0.51, 10.11, 11.86], [-4.45, 5.81, 11.95], [1.59, 9.18, 13.84], [-0.99, 3.37, 13.96], [1.53, 6.75, 13.96], [-7.82, 6.0, 14.08], [-4.3, 6.0, 15.94], [0.54, 10.12, 16.06], [5.05, 6.75, 16.06], [-1.92, 9.18, 16.18], [-2.92, 12.56, 18.05], [1.53, 6.75, 18.17], [-0.99, 3.37, 18.17], [-3.31, 2.63, 18.29], [-1.78, 9.38, 20.16], [5.05, 6.75, 20.28], [0.54, 10.12, 20.28], [-4.45, 5.81, 20.4], [1.59, 9.18, 22.26], [-0.99, 3.37, 22.38], [1.53, 6.75, 22.38], [-7.82, 6.0, 22.51], [-4.32, 6.01, 24.4], [0.48, 10.12, 24.51], [0.01, 0.04, 24.48], [-1.99, 9.27, 24.68], [-2.97, 12.56, 26.44], [1.46, 6.72, 26.53], [-0.95, 3.4, 26.43], [-3.18, 2.54, 26.68], [-1.31, 8.17, 29.11], [-2.81, 6.1, 28.31], [-3.39, 3.4, 28.92], [-5.36, 5.02, 28.79], [-7.52, 6.01, 40.82], [2.34, 3.53, 40.65], [-4.41, 10.17, 40.5], [4.24, 6.07, 40.45], [-5.96, 8.1, 40.3], [0.66, 1.28, 40.18], [-3.34, 11.6, 39.1], [3.19, 4.66, 38.8], [-6.99, 6.72, 38.58], [1.61, 2.55, 38.53], [-5.12, 9.23, 38.4], [4.59, 6.54, 38.0], [-3.97, 10.77, 37.13], [0.7, 1.34, 36.82], [-6.03, 8.01, 36.69], [2.56, 3.83, 36.62], [-7.58, 5.93, 36.36], [3.93, 5.65, 36.01], [-4.94, 9.47, 35.27], [1.52, 2.44, 34.93], [-3.58, 11.29, 34.66], [-0.03, 0.37, 34.63], [-6.76, 7.03, 34.48], [2.92, 4.32, 34.11], [-5.61, 8.6, 33.3], [4.1, 5.88, 32.95], [-7.67, 5.81, 32.77], [0.97, 1.64, 32.71], [-4.22, 10.47, 32.47], [2.29, 3.52, 32.06], [-6.66, 7.21, 31.24], [-0.09, 0.22, 31.07], [-5.24, 9.05, 30.84], [3.36, 4.95, 30.52], [-3.39, 11.55, 30.66], [1.29, 2.18, 30.19], [-1.51, 1.51, 40.82], [-0.66, 5.78, 40.65], [1.6, 5.67, 40.5], [1.24, 8.32, 40.45], [0.05, 3.6, 40.3], [-2.35, 3.53, 40.18], [2.67, 7.1, 39.1], [0.18, 6.91, 38.8], [-0.98, 2.22, 38.58], [-1.4, 4.8, 38.53], [0.9, 4.73, 38.4], [1.59, 8.79, 38.0], [2.05, 6.27, 37.13], [-2.3, 3.59, 36.82], [-0.02, 3.51, 36.69], [-0.45, 6.08, 36.62], [-1.57, 1.43, 36.36], [0.92, 7.9, 36.01], [1.06, 4.95, 35.26], [-1.47, 4.69, 34.93], [2.42, 6.78, 34.66], [-3.03, 2.62, 34.63], [-0.73, 2.55, 34.49], [-0.08, 6.56, 34.09], [0.41, 4.09, 33.22], [1.1, 8.14, 32.93], [-1.67, 1.31, 32.82], [-2.07, 3.9, 32.74], [1.84, 5.97, 32.44], [-0.69, 5.74, 32.03], [-0.62, 2.68, 31.39], [-3.12, 2.53, 31.03], [0.77, 4.62, 30.66], [0.42, 7.22, 30.65], [2.77, 7.23, 30.74], [-1.68, 4.35, 30.24], [-4.52, 3.76, 40.82], [-3.67, 8.03, 40.65], [-1.41, 7.92, 40.5], [-1.77, 10.57, 40.45], [-2.96, 5.85, 40.3], [-5.35, 5.78, 40.18], [-0.34, 9.35, 39.1], [-2.83, 9.16, 38.8], [-3.98, 4.47, 38.58], [-4.41, 7.05, 38.53], [-2.11, 6.98, 38.4], [-1.42, 11.03, 38.0], [-0.96, 8.52, 37.13], [-5.31, 5.84, 36.82], [-3.03, 5.76, 36.69], [-3.45, 8.33, 36.62], [-4.58, 3.68, 36.36], [-2.09, 10.15, 36.01], [-1.93, 7.22, 35.27], [-4.49, 6.95, 34.93], [-0.57, 9.04, 34.66], [-6.04, 4.86, 34.62], [-3.74, 4.8, 34.5], [-3.07, 8.83, 34.12], [-2.58, 6.33, 33.27], [-1.92, 10.39, 32.9], [-4.67, 3.6, 32.81], [-5.11, 6.17, 32.73], [-1.16, 8.21, 32.5], [-3.69, 7.97, 32.12], [-3.57, 5.04, 31.42], [-6.17, 4.83, 30.95], [-2.2, 6.86, 30.76], [-2.57, 9.42, 30.75], [-0.28, 9.48, 30.82], [-4.65, 6.68, 30.27]], "relaxed_positions_A": [[2.6, 6.12, 7.18], [2.2, 3.68, 8.06], [-2.47, 6.91, 8.11], [-0.2, 2.53, 7.6], [-0.9, 5.86, 9.61], [-5.42, 6.72, 9.63], [-3.01, 10.17, 9.72], [-5.31, 9.35, 9.9], [0.17, 2.64, 11.73], [-1.98, 6.76, 11.86], [2.5, 3.36, 11.86], [2.59, 5.81, 11.95], [-5.44, 9.18, 13.84], [-2.98, 10.12, 13.96], [-5.5, 6.75, 13.96], [-0.79, 6.0, 14.08], [2.73, 6.0, 15.94], [2.52, 3.37, 16.06], [-1.99, 6.75, 16.06], [0.06, 2.43, 16.18], [-0.93, 5.81, 18.05], [-5.5, 6.75, 18.17], [-2.98, 10.12, 18.17], [-5.3, 9.38, 18.29], [0.21, 2.63, 20.16], [-1.99, 6.75, 20.28], [2.52, 3.37, 20.28], [2.59, 5.81, 20.4], [-5.44, 9.18, 22.26], [-2.98, 10.12, 22.38], [-5.5, 6.75, 22.38], [-0.79, 6.0, 22.51], [2.77, 6.01, 24.35], [-6.32, 10.14, 24.54], [-2.02, 6.87, 24.4], [0.24, 2.48, 24.54], [-1.06, 5.86, 26.38], [-5.53, 6.87, 26.63], [-2.67, 10.1, 26.99], [-5.09, 9.45, 26.76], [-0.14, 3.41, 28.87], [-8.69, 7.04, 28.58], [-5.95, 9.88, 28.94], [1.71, 5.86, 29.05], [-4.44, 6.12, 7.18], [-4.83, 3.68, 8.06], [4.57, 6.91, 8.11], [-2.18, 9.28, 7.6], [-2.89, 12.61, 9.61], [1.62, 6.72, 9.63], [-1.03, 3.42, 9.72], [-3.33, 2.6, 9.9], [-1.82, 9.39, 11.73], [0.01, 0.01, 11.86], [0.51, 10.11, 11.86], [-4.45, 5.81, 11.95], [1.59, 9.18, 13.84], [-0.99, 3.37, 13.96], [1.53, 6.75, 13.96], [-7.82, 6.0, 14.08], [-4.3, 6.0, 15.94], [0.54, 10.12, 16.06], [5.05, 6.75, 16.06], [-1.92, 9.18, 16.18], [-2.92, 12.56, 18.05], [1.53, 6.75, 18.17], [-0.99, 3.37, 18.17], [-3.31, 2.63, 18.29], [-1.78, 9.38, 20.16], [5.05, 6.75, 20.28], [0.54, 10.12, 20.28], [-4.45, 5.81, 20.4], [1.59, 9.18, 22.26], [-0.99, 3.37, 22.38], [1.53, 6.75, 22.38], [-7.82, 6.0, 22.51], [-4.31, 6.02, 24.39], [0.5, 10.13, 24.5], [0.03, 0.06, 24.48], [-1.97, 9.28, 24.69], [-2.93, 12.59, 26.43], [1.47, 6.72, 26.51], [-0.95, 3.41, 26.42], [-3.17, 2.55, 26.68], [-1.32, 8.16, 29.11], [-2.84, 6.11, 28.31], [-3.41, 3.4, 28.94], [-5.39, 4.99, 28.79], [-7.55, 5.99, 40.84], [2.32, 3.51, 40.67], [-4.44, 10.15, 40.53], [4.22, 6.05, 40.48], [-5.99, 8.08, 40.33], [0.63, 1.26, 40.21], [-3.37, 11.58, 39.13], [3.16, 4.64, 38.83], [-7.02, 6.7, 38.61], [1.58, 2.53, 38.56], [-5.14, 9.21, 38.43], [4.57, 6.51, 38.03], [-3.99, 10.75, 37.16], [0.68, 1.32, 36.85], [-6.06, 7.99, 36.72], [2.54, 3.81, 36.65], [-7.61, 5.91, 36.39], [3.9, 5.63, 36.04], [-4.97, 9.45, 35.29], [1.51, 2.43, 34.95], [-3.61, 11.27, 34.67], [-0.05, 0.35, 34.66], [-6.79, 7.01, 34.49], [2.91, 4.31, 34.12], [-5.62, 8.58, 33.32], [4.09, 5.88, 32.95], [-7.69, 5.8, 32.79], [0.95, 1.63, 32.71], [-4.24, 10.46, 32.48], [2.27, 3.5, 32.07], [-6.69, 7.19, 31.22], [-0.12, 0.21, 31.07], [-5.25, 9.03, 30.87], [3.32, 4.95, 30.56], [-3.42, 11.54, 30.66], [1.28, 2.2, 30.19], [-1.53, 1.49, 40.84], [-0.69, 5.76, 40.67], [1.58, 5.65, 40.53], [1.21, 8.3, 40.48], [0.02, 3.58, 40.33], [-2.37, 3.51, 40.21], [2.64, 7.08, 39.13], [0.16, 6.89, 38.83], [-1.0, 2.2, 38.61], [-1.42, 4.78, 38.56], [0.87, 4.71, 38.43], [1.56, 8.76, 38.03], [2.02, 6.25, 37.16], [-2.33, 3.57, 36.85], [-0.04, 3.49, 36.72], [-0.47, 6.06, 36.65], [-1.6, 1.41, 36.39], [0.9, 7.88, 36.04], [1.03, 4.93, 35.27], [-1.49, 4.68, 34.96], [2.4, 6.76, 34.68], [-3.05, 2.6, 34.66], [-0.75, 2.54, 34.5], [-0.1, 6.56, 34.12], [0.39, 4.08, 33.25], [1.09, 8.13, 32.95], [-1.68, 1.31, 32.83], [-2.08, 3.88, 32.75], [1.82, 5.97, 32.45], [-0.72, 5.73, 32.05], [-0.63, 2.68, 31.38], [-3.15, 2.52, 31.05], [0.75, 4.64, 30.69], [0.4, 7.21, 30.64], [2.75, 7.23, 30.75], [-1.7, 4.33, 30.26], [-4.54, 3.74, 40.84], [-3.7, 8.01, 40.67], [-1.43, 7.9, 40.53], [-1.8, 10.55, 40.48], [-2.98, 5.83, 40.33], [-5.38, 5.75, 40.21], [-0.36, 9.33, 39.13], [-2.85, 9.14, 38.83], [-4.01, 4.45, 38.61], [-4.43, 7.03, 38.56], [-2.14, 6.96, 38.43], [-1.45, 11.01, 38.03], [-0.98, 8.5, 37.16], [-5.33, 5.82, 36.85], [-3.05, 5.74, 36.72], [-3.48, 8.3, 36.65], [-4.6, 3.66, 36.39], [-2.11, 10.13, 36.04], [-1.96, 7.19, 35.29], [-4.52, 6.93, 34.95], [-0.59, 9.01, 34.68], [-6.06, 4.84, 34.64], [-3.77, 4.79, 34.52], [-3.09, 8.82, 34.13], [-2.61, 6.32, 33.29], [-1.92, 10.37, 32.9], [-4.67, 3.59, 32.83], [-5.14, 6.16, 32.73], [-1.17, 8.17, 32.49], [-3.71, 7.95, 32.11], [-3.58, 5.05, 31.43], [-6.23, 4.81, 30.94], [-2.22, 6.87, 30.75], [-2.58, 9.41, 30.76], [-0.3, 9.47, 30.84], [-4.69, 6.63, 30.28]], "largest_force_eV_per_A": 0.027}, "notes_on_the_results": {"warnings": ["The Fermi level has reached r²SCAN's own conduction band, whose carriers hold it back, so the barriers are less sure. The edges are read just behind the relaxed atoms.", "The joined cell has rearranged, moving an atom of As in CdGeAs₂ by 1.4 Å, and another search could end elsewhere.", "The crystals have begun to react or mix, and the values include that. These atoms have lost at least half of their shortest bonds to their own crystal, and are bonded to the other: 1 As of CdGeAs₂ (from Ge to Co).", "Co₂Si relaxed to a volume 6% under that of the measured structure from which it started."]}, "run_times": ["structure search with the learned potential PET-MAD and D3 (196 atoms): 465 s on 16 vCPUs (AMD EPYC).", "r²SCAN+rVV10 potentials and edges of a bulk crystal in our DFT code (8 atoms): 8 s on 16 vCPUs (AMD EPYC).", "HSE06 band edges of a bulk crystal in our DFT code (8 atoms): 21 s on 16 vCPUs (AMD EPYC).", "r²SCAN+rVV10 relaxation of a slab in our DFT code, 7 runs (88 to 196 atoms): 138 to 2,762 s each on 16 vCPUs (AMD EPYC, Intel Xeon).", "r²SCAN+rVV10 single point of a slab in our DFT code, 3 runs (196 atoms): 441 to 627 s each on 60 vCPUs (AMD EPYC, Intel Xeon).", "r²SCAN+rVV10 single point of a slab in our DFT code, 4 runs (88 to 108 atoms): 193 to 280 s each on 16 vCPUs (Intel Xeon)."]}